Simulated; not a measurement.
{"formula": "Rb2AgAuBr6", "space_group": "I4/mmm", "property": "refractive index and optical absorption", "method": {"name": "r²SCAN+rVV10 by independent particles, moved to HSE06's gap, without excitons, local fields, phonons or spin–orbit coupling", "program": "dft", "known_error": "In our tests on 54 crystals with direct gaps over 1.2 eV, it missed the refractive index measured below the gap by 3% on average, while Abbe numbers were about a quarter too high, and absorption near the edge was often only half the measured."}, "notes": ["If p, d or f levels of Au form a band edge, spin–orbit coupling mixes them, which can shrink the spread between polarisations.", "The onsets share the error of HSE06's gap. In our one test on a compound with trivalent Cu, Ag or Au, the mixed-valent AgO, HSE06's gap was a few tenths of an eV narrower than the measured one, though it often overstates other metals' gaps between d levels.", "Coordinates of k are in the reciprocal axes of the conventional cell.", "The remaining notes are on the crystal's structure and ground state.", "r²SCAN+rVV10 puts Cu's and Ag's filled d levels too high, so such a compound's gap is typically 1 to 2 eV too narrow, and can close."], "structure": {"cell": {"a": 7.508, "c": 11.313}, "sites": [["Rb", "4d", 0, 0.5, 0.25], ["Ag", "2a", 0, 0, 0], ["Au", "2b", 0, 0, 0.5], ["Br", "4e", 0, 0, 0.2236], ["Br", "8h", 0.2657, 0.2657, 0]], "relaxed_in": "r²SCAN+rVV10", "starting_structure": "a calculated one from the Alexandria database"}, "values": {"refractive_index_at_long_wavelengths": 3.16, "electronic_permittivity": 9.99, "refractive_index_at_589_nm": 1.91, "refractive_index_at_589_nm_by_polarisation": {"across c": 1.37, "along c": 3.09}, "birefringence_at_long_wavelengths": 1.328, "birefringence_at_589_nm": 1.718, "abbe_number": null, "onset_of_direct_absorption_at_1_per_μm_eV": 0.83, "onset_above_band_gap_eV": 0.13, "onset_of_direct_absorption_at_10_per_μm_eV": 0.93, "direct_absorption_at_589_nm_per_μm": 35, "efficiency_of_an_ideal_solar_cell_0.5_μm_thick_by_direct_absorption_percent": 20.6}, "ground_state": {"method": "r²SCAN+rVV10", "program": "dft", "energy_above_hull_meV_per_atom": 0, "magnetic_order": "none"}, "notes_on_the_results": {"notes": ["Every transition is moved up by 0.41 eV, which makes the least direct gap 0.83 eV, as in HSE06. The band gap in HSE06 is 0.70 eV, and without phonons nothing is absorbed between the two.", "The transition across r²SCAN+rVV10's least direct gap, at a point near k = (0.43, 0, 0), is allowed: its Kane energy 2|p|²/m is 2.10 eV, as a mean over polarisations (3.1 across c and 0.00 along c).", "Some polarisation reaches 1 per μm at 0.83 eV, and at 1.20 eV all of them do, a spread of 0.36 eV. By axis, it is first reached at 0.83 eV across c and 1.20 eV along c.", "Up to 8 eV, the mean ε₂, smoothed by 0.1 eV, has peaks of 12 at 1.6 eV and 1.9 at 5.4 eV.", "Light of 589 nm lies above the direct gap, so the index there is the real part of a complex one, which we haven't tested and which can change fast with the wavelength. The mean index doesn't rise from 656 nm to 486, where it is 1.71 and 1.15, so it has no Abbe number.", "Sunlight (AM1.5G) offers 60.4 mA/cm² above the band gap of 0.70 eV, of which a film 500 nm thick on a mirror, with no reflection at its front, absorbs 52.7 by direct transitions. With only the radiative loss of a perfect absorber with that gap, a film's efficiency would be 20.6%.", "In hindsight, the test on AgO probably shows no error of HSE06's."]}, "run_times": {"this_property": ["HSE06 single point with band energies (10 atoms, 75 k-points, bands at 5 k-points): 28 s on 16 vCPUs (AMD EPYC).", "HSE06 single point (10 atoms, 75 k-points): 20 s on 16 vCPUs (AMD EPYC).", "r²SCAN+rVV10 single point with independent-particle optics (10 atoms, 5×5×5 k-mesh, 105 bands, k·p interpolation between the k-points): 59 s on 4 vCPUs (AMD EPYC).", "r²SCAN+rVV10 single point with independent-particle optics (10 atoms, 5×5×5 k-mesh, 1 k-point for the optics, 14 empty bands): 31 s on 4 vCPUs (AMD EPYC).", "Together these used 19 vCPU-minutes."]}}